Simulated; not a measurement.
{"material": "amorphous Si₅₂Al₄₈ oxynitride with 16% N", "family": "silicate glasses and oxynitrides", "design": {"base": "Si", "second": "Al", "second_percent": 48, "third": null, "third_percent": 0, "fourth": null, "fourth_percent": 0, "nitrogen": 16}, "nominal_atomic_percent": {"Al": 18.25, "N": 9.92, "O": 52.06, "Si": 19.77}, "method": "One cell of this glass, which learned potentials quenched from the melt and DFT then relaxed. One cell's values scatter about the glass's. Springs kept the hot anions from pairing. So fast a quench leaves more disorder than a real glass has, and the composition may really crystallise or unmix. VASP then calculated the cells in r²SCAN+rVV10 at one k-point, without spin. A cell counts as relaxed if no force is over 0.15 eV/Å. A learned potential proposes how the ions follow a strain or a field, and directions in which it slides are pinned. That can leave one cell's modulus a fifth too high. The moduli are Voigt's averages, an upper bound. Neighbours are counted within 1.32 times the cation's usual distance to its three nearest anions, and their means are over the cations. The mean bond length averages each kind of bond's median. The formation energy is from the elements' crystals and molecules, whose runs had their own cutoff and k-meshes, with no correction. The electrons' responses are plain r²SCAN's. The spectrum is of independent electrons on a finer mesh, with the empty bands raised by HSE06's shift. Tauc's line is fitted where α is 30,000 to 200,000 per cm, and no gap is given where it ends well below the cells' lowest transitions. The index is at 633 nm, from ε∞ in a finite field, with that spectrum's dispersion.", "check_against_measurements": {"summary": "Against measurements on dense films and bulk glasses of oxides and oxynitrides, this method's mean error, and its root-mean-square error in a change, were: density 1% low and 5% (45 cases); Young's modulus 18% low and 21% (29 cases); index 1% high and 3% (34 cases); dielectric constant κ 3% low and 37% (76 cases); Tauc gap 13% low and 23% (31 cases, and 1 with no value). Over amorphous materials of all sorts, they were 1% high and 2% for 50 bond lengths, and 1% high and 13% for 53 coordination numbers. No formation energy or thermal conductivity was compared.", "properties": {"density": {"bar": "met", "least_change_taken_as_resolved": "12%"}, "Young's modulus": {"bar": "missed, with an error in a change of 21% (23% among films), against a bar of 11% and 64% for predicting no change", "least_change_taken_as_resolved": "26%"}, "refractive index": {"bar": "missed, with an error in a change of 4.1% among films, against a bar of 3.5% and 19% for predicting no change", "least_change_taken_as_resolved": "7%"}, "dielectric constant κ": {"bar": "missed, with an error in a change of 37% (45% among films), against a bar of 15% and 90% for predicting no change", "least_change_taken_as_resolved": "45%"}, "Tauc gap": {"bar": "missed, with an error in a change of 23%, against a bar of 9% and 39% for predicting no change", "least_change_taken_as_resolved": "26%"}, "mean bond length": {"bar": "missed, with an error in a change of 2.7% among films, against a bar of 2% and 22% for predicting no change", "least_change_taken_as_resolved": "4%"}, "mean coordination number": {"bar": "missed, with an error in a change of 13% (15% among films), against a bar of 10% and 69% for predicting no change", "least_change_taken_as_resolved": "17%"}}}, "atoms_in_the_cell": {"Al": 18, "N": 10, "O": 52, "Si": 20}, "density_g_per_cm3": 2.669, "youngs_modulus_gpa": 119.88, "mean_coordination": 4.184, "mean_bond_length_angstrom": 1.732, "formation_energy_ev_per_atom": -2.716, "bulk_modulus_gpa": 80.924, "shear_modulus_gpa": 47.834, "failures": [], "structure_from_the_learned_potential": {"cubic_cell_side_angstrom": 10.828, "positions_angstrom": {"Al": [[6.361, 4.144, 1.569], [3.555, 1.349, 10.644], [4.918, 5.313, 9.567], [1.75, 6.957, 7.33], [9.419, 3.45, 0.331], [7.464, 9.193, 0.732], [8.095, 5.083, 9.659], [7.77, 6.236, 1.836], [9.784, 8.756, 2.153], [6.756, 7.664, 8.77], [9.494, 7.113, 7.553], [6.651, 5.339, 4.532], [0.259, 4.52, 8.597], [4.962, 7.008, 0.769], [8.813, 0.755, 0.536], [3.381, 5.085, 4.938], [6.277, 3.878, 7.239], [6.042, 0.842, 8.128]], "N": [[9.522, 8.935, 7.871], [5.639, 7.803, 7.25], [1.83, 1.339, 9.936], [4.381, 0.813, 4.883], [7.287, 4.193, 5.797], [9.837, 0.07, 9.931], [8.066, 4.763, 0.778], [4.364, 0.214, 1.005], [5.076, 5.143, 7.779], [1.782, 4.454, 9.613]], "O": [[5.483, 2.217, 7.02], [7.115, 3.729, 8.818], [2.826, 2.225, 6.792], [10.597, 0.762, 3.322], [5.013, 10.365, 7.763], [8.101, 2.261, 10.444], [0.708, 1.766, 5.392], [0.504, 3.381, 3.096], [9.244, 2.132, 1.695], [6.291, 9.882, 5.434], [10.583, 5.688, 4.11], [3.795, 9.147, 5.769], [9.095, 2.885, 4.163], [1.462, 9.528, 10.187], [0.294, 3.107, 0.478], [10.391, 10.259, 5.635], [9.67, 4.401, 9.582], [1.292, 6.894, 0.158], [1.023, 8.328, 6.622], [8.859, 10.098, 1.57], [3.256, 8.391, 0.963], [7.592, 9.0, 9.705], [3.112, 6.318, 6.302], [0.358, 3.175, 7.543], [9.696, 8.152, 3.748], [8.978, 6.792, 5.947], [5.442, 1.688, 9.608], [6.997, 0.115, 0.467], [0.81, 10.657, 7.919], [5.892, 6.793, 10.046], [7.023, 1.574, 4.913], [5.643, 4.107, 10.661], [0.181, 6.119, 7.791], [6.255, 0.189, 2.934], [5.932, 5.95, 1.869], [5.127, 6.045, 5.094], [2.391, 5.368, 3.511], [0.627, 8.807, 1.746], [2.67, 6.91, 8.799], [7.982, 6.201, 3.641], [8.131, 6.51, 8.607], [7.682, 0.301, 8.192], [1.886, 10.458, 4.411], [3.156, 2.905, 0.515], [6.143, 2.366, 1.257], [3.978, 9.48, 3.23], [5.676, 8.636, 1.267], [4.255, 3.57, 5.099], [1.588, 4.182, 5.451], [6.696, 3.889, 3.362], [8.4, 7.744, 1.302], [3.75, 5.878, 0.023]], "Si": [[6.027, 0.383, 4.53], [3.439, 10.204, 4.587], [4.772, 6.42, 6.727], [9.395, 6.76, 4.429], [4.192, 2.192, 5.916], [5.903, 0.784, 1.465], [0.044, 9.54, 7.018], [5.212, 9.306, 6.576], [0.733, 0.069, 9.547], [4.264, 9.505, 1.651], [2.279, 5.983, 10.071], [7.564, 3.058, 4.601], [6.555, 2.774, 10.165], [0.481, 0.343, 4.708], [1.357, 2.808, 6.392], [8.723, 10.07, 8.872], [0.993, 4.674, 3.936], [1.582, 8.449, 0.541], [1.708, 2.988, 10.575], [10.118, 2.291, 3.061]]}}, "structure_relaxed_by_dft": {"cubic_cell_side_angstrom": 10.79, "positions_angstrom": {"Al": [[6.332, 4.137, 1.582], [3.582, 1.362, 10.578], [4.886, 5.298, 9.543], [1.746, 6.941, 7.3], [9.389, 3.44, 0.329], [7.435, 9.166, 0.73], [8.054, 5.062, 9.636], [7.747, 6.221, 1.828], [9.75, 8.746, 2.145], [6.731, 7.641, 8.749], [9.459, 7.082, 7.539], [6.644, 5.322, 4.526], [0.248, 4.5, 8.562], [4.927, 6.989, 0.782], [8.783, 0.758, 0.532], [3.381, 5.077, 4.907], [6.255, 3.856, 7.22], [5.999, 0.839, 8.106]], "N": [[9.481, 8.905, 7.842], [5.625, 7.763, 7.237], [1.845, 1.338, 9.889], [4.37, 0.794, 4.869], [7.276, 4.179, 5.792], [9.811, 0.077, 9.891], [8.04, 4.748, 0.778], [4.338, 0.225, 1.014], [5.041, 5.105, 7.761], [1.78, 4.438, 9.563]], "O": [[5.457, 2.201, 6.994], [7.081, 3.702, 8.797], [2.807, 2.209, 6.763], [10.574, 0.746, 3.276], [4.979, 10.317, 7.758], [8.071, 2.246, 10.412], [0.694, 1.758, 5.35], [0.524, 3.367, 3.066], [9.206, 2.133, 1.69], [6.275, 9.827, 5.429], [10.545, 5.669, 4.063], [3.77, 9.092, 5.766], [9.088, 2.869, 4.16], [1.47, 9.483, 10.113], [0.299, 3.087, 0.472], [10.32, 10.227, 5.602], [9.628, 4.382, 9.547], [1.259, 6.871, 0.147], [1.011, 8.299, 6.579], [8.816, 10.081, 1.579], [3.244, 8.358, 0.954], [7.565, 8.973, 9.674], [3.097, 6.292, 6.278], [0.337, 3.151, 7.514], [9.675, 8.142, 3.738], [8.959, 6.759, 5.931], [5.38, 1.684, 9.587], [6.964, 0.12, 0.452], [0.803, 10.633, 7.865], [5.853, 6.784, 10.021], [7.024, 1.553, 4.915], [5.627, 4.108, 10.636], [0.185, 6.104, 7.774], [6.247, 0.18, 2.93], [5.908, 5.94, 1.88], [5.114, 6.022, 5.076], [2.399, 5.358, 3.477], [0.628, 8.812, 1.729], [2.672, 6.902, 8.768], [7.96, 6.186, 3.627], [8.095, 6.483, 8.584], [7.642, 0.315, 8.168], [1.872, 10.401, 4.403], [3.171, 2.91, 0.504], [6.121, 2.363, 1.249], [3.971, 9.419, 3.228], [5.662, 8.613, 1.268], [4.241, 3.556, 5.065], [1.581, 4.172, 5.425], [6.688, 3.868, 3.359], [8.388, 7.723, 1.291], [3.721, 5.855, 0.042]], "Si": [[6.023, 0.37, 4.528], [3.424, 10.146, 4.58], [4.754, 6.385, 6.719], [9.369, 6.745, 4.41], [4.173, 2.179, 5.885], [5.882, 0.78, 1.467], [0.031, 9.51, 6.978], [5.188, 9.258, 6.571], [0.744, 0.077, 9.497], [4.247, 9.476, 1.649], [2.263, 5.964, 10.033], [7.558, 3.042, 4.606], [6.522, 2.761, 10.151], [0.468, 0.33, 4.678], [1.34, 2.794, 6.361], [8.692, 10.047, 8.84], [1.001, 4.664, 3.906], [1.573, 8.425, 0.523], [1.719, 2.978, 10.53], [10.097, 2.283, 3.044]]}}, "run_times": ["melt and quench on the learned potential PET-MAD-S 1.6 (with VASP's single points, to correct its pressure), 6 runs (100 to 105 atoms): 4,700 to 5,050 s each on 4 vCPUs (AMD EPYC).", "r²SCAN+rVV10 relaxation in VASP, 6 runs (100 to 105 atoms): 164 to 371 s each on 16 vCPUs (AMD EPYC, Intel Xeon).", "r²SCAN response to a field in VASP, 4 runs (100 to 105 atoms): 470 to 1,379 s each on 16 vCPUs (AMD EPYC, Intel Xeon).", "r²SCAN+rVV10 force constants in VASP, 4 runs (100 to 105 atoms): 327 to 709 s each on 16 vCPUs (AMD EPYC, Intel Xeon).", "r²SCAN+rVV10 elastic constants in VASP, 6 runs (100 to 105 atoms): 540 to 923 s each on 16 vCPUs (AMD EPYC, Intel Xeon).", "HSE06 levels in VASP, 4 runs (100 to 105 atoms): 92 to 145 s each on 16 vCPUs (AMD EPYC, Intel Xeon).", "r²SCAN optical spectrum in VASP, 4 runs (100 to 105 atoms): 357 to 500 s each on 16 vCPUs (AMD EPYC, Intel Xeon)."]}